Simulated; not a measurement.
{"formula": "PrNiGa2", "space_group": "Cmmm", "property": "electric field gradients and quadrupole couplings", "method": {"name": "r²SCAN", "program": "our DFT code", "known_error": "In our tests on 74 crystals, 83 quadrupole couplings of various elements lay typically 10% from the measured ones, and within 25% four times in five, though small ones can be far off."}, "notes": ["The gradients are for atoms at rest. Vzz is the tensor's principal value of largest size. A coupling is the size of eQVzz/h, for the isotope's tabulated quadrupole moment Q (Stone, IAEA, INDC(NDS)-0833, 2021). A site's number counts its element's sites in the structure's order.", "The gradient at Ni is less sure than the known error says. In our repeats of gradients over 0.3 × 10²¹ V/m² that passed our other checks, our DFT code's and VASP's sizes differed by over a quarter at 17 of 48 sites of Ni and 12 of 44 of Ir, against 4% of all others.", "In our tests on five metals of lanthanides with 4f in the core, each relaxed in both codes, our DFT code's and VASP's gradients at atoms other than the lanthanide and Pt differed by up to a quarter, and small ones and their asymmetries by more.", "Any hyperfine field from the 4f moments of Pr is left out.", "The remaining notes are on the crystal's structure and ground state.", "Pr is calculated as trivalent, with its 4f electrons held in the core, so their moment and levels are left out. Its PAW file is pslibrary's, regenerated with an added f projector that was set by agreement with VASP."], "caution": "Some of these results are doubtful; see the notes after them.", "structure": {"cell": {"a": 4.2, "b": 17.452, "c": 4.185}, "sites": [["Pr", "4i", 0, 0.3581, 0], ["Ni", "4j", 0, 0.0719, 0.5], ["Ga", "2a", 0, 0, 0], ["Ga", "2c", 0.5, 0, 0.5], ["Ga", "4j", 0, 0.209, 0.5]], "relaxed_in": "r²SCAN", "starting_structure": "a calculated one from the Materials Project"}, "values": {"sites": {"Pr": {"Vzz_1e21_V_per_m2": null}, "Ni": {"Vzz_1e21_V_per_m2": -3.03, "asymmetry": 0.15, "isotope": "61Ni", "quadrupole_coupling_size_MHz": 11.9, "highest_NQR_line_MHz": 5.96}, "Ga1": {"Vzz_1e21_V_per_m2": 10.1, "asymmetry": 0.4, "Vzz_axis": "along a", "isotope": "69Ga", "quadrupole_coupling_size_MHz": 41.9, "highest_NQR_line_MHz": 21.5}, "Ga2": {"Vzz_1e21_V_per_m2": 9.92, "asymmetry": 0.26, "Vzz_axis": "along c", "isotope": "69Ga", "quadrupole_coupling_size_MHz": 41.0, "highest_NQR_line_MHz": 20.7}, "Ga3": {"Vzz_1e21_V_per_m2": -5.18, "asymmetry": 0.89, "Vzz_axis": "along b (towards a neighbouring Ni)", "isotope": "69Ga", "quadrupole_coupling_size_MHz": 21.4, "highest_NQR_line_MHz": 12.0}}}, "ground_state": {"method": "r²SCAN", "program": "our DFT code", "energy_above_hull_meV_per_atom": 0, "magnetic_order_without_4f_moments": "none"}, "notes_on_the_results": {"notes": ["In 10²¹ V/m², Vzz comes out as +5.06 (asymmetry 0.10) at Pr. That isn't given as a value, since the 4f electrons are frozen as a round shell, which leaves out their own gradient.", "By Löwdin's projections, Ga1's p orbital along the axis of Vzz holds 0.66 electrons, and the two across it 0.87 each on average; Ga2's p orbital along the axis of Vzz holds 0.67 electrons, and the two across it 0.87 each on average; Ga3's p orbital along the axis of Vzz holds 0.87 electrons, and the two across it 0.78 each on average. These counts move charge from anions to cations, so they compare only between sites with like neighbours, and to about 0.03 electron. In our tests such counts followed large changes of a gradient, but not always those of about 10%.", "At Ni, a coarser mesh of k-points may change the gradient by up to a quarter, or by 0.04 × 10²¹ V/m² where it is small.", "Where the asymmetry is near 1, Vzz's sign and axis say little.", "The remaining notes are on the crystal's structure and ground state.", "Learned potentials relaxed some other structures of this formula and put them higher, and DFT didn't calculate them, so one may still be lower."]}, "run_times": {"this_property": ["Our DFT code, r²SCAN single point with electric field gradients, 2 runs (8 atoms): 14 s (1,200 k-points) and 27 s (2,500 k-points) on 16 vCPUs (AMD EPYC).", "Our DFT code, r²SCAN single point (8 atoms, 540 k-points): 26 s on 4 vCPUs (AMD EPYC).", "Together these used 13 vCPU-minutes."]}}